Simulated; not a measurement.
{"fragment": "SiH3F", "formula": "SiH3F", "face": "ZrSi₂(021)", "about": "Part of a network of reactions for the thermal atomic layer deposition of ZrSi2 on itself. The slab was cut from the crystal at rev-vdW-DF2's lattice (a = 3.698, b = 14.789, c = 3.674 Å), and is 8.9 Å thick, with its lowest 56% of atoms held and Si outermost. In rev-vdW-DF2 it had the lowest surface energy, by only 2.8%, of 36 endings of 9 low-index faces that aren't polar, each in its smallest cell, at chemical potentials midway between those of the film's equilibria with its two neighbouring solids. In rev-vdW-DF2's tests of this slab with Cl, CO and an adatom, a finer k-mesh than the energies' moved an energy of adsorption by up to 0.02 eV (1.3%), a wider cell (where the site was the same) by 0.03 eV (2.3%), and more held layers by 0.10 eV (7.1%), where the percentages are of those energies' mean size. By rev-vdW-DF2's static energies this ending would take up more Si even at the film's Si-poor limit, so a lone fragment here binds to a face that would probably be partly covered.", "method": "Plane-wave PAW DFT. rev-vdW-DF2 made the structures and vibrations, from starts that learned potentials proposed, and r²SCAN+rVV10, optB88-vdW and RPBE are single points on those structures. optB88-vdW is close kin to rev-vdW-DF2, so their agreement shows little, and RPBE has no dispersion, so it binds large fragments too weakly. A star marks what is adsorbed. Each fragment is alone in its cell on a clean face, where a film that grows is crowded and rough. Energies are electronic, with no zero-point energy unless they say so. The slab is Zr18Si36, with its lowest 30 atoms held, in a cell of 0.92 nm² by 25 Å, with a dipole correction. Its k-mesh is 2×2 shifted for structures and 3×3 for energies, which are extrapolated from a Gaussian smearing of 0.2 eV. Each energy had a search for lower electronic states. rev-vdW-DF2's also tested for a magnet, and the other methods have spin only where it found one. Free molecules and solids were relaxed in rev-vdW-DF2 too, in cells and meshes of their own, and each method has one cutoff for them and the slab. Atoms count as bonded within 1.22 times the sum of their covalent radii plus 0.1 Å, and hollows of different stacking aren't told apart. Wavenumbers are with the slab held still, so by the reduced mass the stretch of a bond to one of its atoms is too low, by up to about half where that atom is much the lighter.", "search": "The learned potential PET-MAD relaxed 40 starts, which were made by bringing the free molecule down onto the face, so a form that lies behind a barrier isn't among them. It then tried 16 changes to the lowest. Another learned potential relaxed 96 more starts. DFT relaxed 5 of the proposed structures.", "known_errors": ["Against 9 binding energies of H, O and small molecules on Ru, Rh and Ir, derived from measurements, the mean absolute error was 0.33 eV (29% of the mean size) in rev-vdW-DF2, 0.49 (43%) in r²SCAN+rVV10, 0.33 (29%) in optB88-vdW and 0.29 (25%) in RPBE. In rev-vdW-DF2, all of them were too strong. RPBE's error is mostly that of NH₃ and two alkanes, which it binds too weakly or not at all. In rev-vdW-DF2, 7 differences between them of over 0.2 eV (0.61 on average) were 25% off, and 100% had the right sign. So rev-vdW-DF2 missed our pass mark (0.2 eV and 25%, with differences under 50% off and 85% right in sign). Trends between faces are barely tested. No measured case had a halogen, a precursor or a large ligand, or was on Mo or a compound.", "A random 75 early fragments were searched again, about three times as hard and from another seed. In rev-vdW-DF2 that found a state over 0.1 eV lower (3% of a mean formation energy) in 6 of them, by at most 0.8 eV. The larger ones among them had had about 50 to 65 starts on PET-MAD, where later ones have 112."], "adsorption_energy_eV": {"reaction": "SiH3F(g) → SiH3F*", "rev-vdW-DF2": -0.49, "r²SCAN+rVV10": -0.5, "optB88-vdW": -0.49, "RPBE": 0.0, "range": "0.50 eV, 135% of their mean size (0.01 eV without RPBE)", "signs": "too near zero to tell"}, "formation_energy_eV": {"reaction": "HF(g) + SiH4(g) → SiH3F* + H2(g)", "rev-vdW-DF2": -1.59, "r²SCAN+rVV10": -1.65, "optB88-vdW": -1.66, "RPBE": -0.98, "range": "0.68 eV, 46% of their mean size (0.07 eV without RPBE)", "signs": "agree"}, "desorption": {"about": "Whole, by detailed balance with an ideal gas, assuming that every collision sticks with no barrier, on 15 sites a nm². It may react sooner. The adsorbate's atoms vibrate harmonically on a rigid slab, with imaginary modes and those under 50 cm⁻¹ raised to that, which understates the entropy of what is loosely bound.", "°C": [200, 300, 400], "rev-vdW-DF2_zero_point_change_on_adsorbing_eV": 0.02, "free_energy_of_adsorption_at_10_Pa_eV": {"rev-vdW-DF2": [0.65, 0.87, 1.1], "r²SCAN+rVV10": [0.64, 0.86, 1.08], "optB88-vdW": [0.64, 0.87, 1.09]}, "log10_rate_constant_per_s": {"rev-vdW-DF2": [11.0, 11.7, 12.2], "r²SCAN+rVV10": [10.8, 11.6, 12.1], "optB88-vdW": [10.9, 11.7, 12.1], "range": [0.2, 0.1, 0.1]}, "unbound_at_this_structure_or_too_weakly_bound_for_a_rate_in": ["RPBE"]}, "in_rev-vdW-DF2": {"bonded": "Si to 1 Zr; H to 1 Zr", "bonds_to_the_slab_Å": {"Si2–Zr(s)": [3.3], "H4–Zr(s)": [2.08]}, "own_bonds_Å": {"F1–Si2": 1.62, "Si2–H3": 1.48, "Si2–H4": 1.53, "Si2–H5": 1.48}, "bader_charge_e": -0.12, "bader_charges_e": {"F1": -0.86, "Si2": 2.75, "H3": -0.66, "H4": -0.7, "H5": -0.66}, "work_function_eV": {"clean": 4.95, "with_it": 5.21}, "d_band_centre_of_the_bonded_atoms_when_clean_eV": 1.3, "largest_move_of_a_slab_atom_Å": 0.08, "wavenumbers_cm-1": "27 57 89 122 203 213 721 753 788 803 833 1019 1980 2184 2210", "poses_and_their_eV_above_it_on_the_structures_mesh": [["Si to 1 Zr; H to 1 Zr", 0.0], ["Si to 1 Zr; H to 1 Zr", 0.1], ["F to 1 Zr", 0.18]], "structure_Å": "F1 0.00 0.00 3.44; Si2 0.77 -0.52 2.11; H3 0.71 -2.00 2.15; H4 -0.18 0.11 1.09; H5 2.11 0.11 2.14; Zr(s) -0.17 0.11 -0.99"}, "run_times": ["a search for a fragment's poses with the learned potential PET-MAD (59 atoms): 153 s on 16 vCPUs (Intel Xeon).", "relaxations with a learned potential, and not DFT (59 atoms): 8 s on one shared H100.", "rev-vdW-DF2 relaxation of a slab, 6 runs (54 to 59 atoms): 18 to 193 s each on 16 vCPUs (AMD EPYC, Intel Xeon).", "rev-vdW-DF2 single point on a slab, with a search for lower electronic states, 3 runs (54 to 59 atoms): 11 to 150 s each on 16 vCPUs (AMD EPYC).", "r²SCAN+rVV10 single point on a slab, with a search for lower electronic states, 2 runs (54 to 59 atoms): 105 to 211 s each on 16 vCPUs (Intel Xeon).", "optB88-vdW single point on a slab, with a search for lower electronic states, 2 runs (54 to 59 atoms): 31 to 50 s each on 16 vCPUs (Intel Xeon).", "RPBE single point on a slab, with a search for lower electronic states, 2 runs (54 to 59 atoms): 16 to 55 s each on 16 vCPUs (AMD EPYC, Intel Xeon).", "rev-vdW-DF2 force constants of an adsorbate by finite differences in the DFT code (59 atoms): 376 s on 16 vCPUs (Intel Xeon)."]}